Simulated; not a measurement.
{"material": "amorphous Al₀.₇Si₀.₃O₁.₂N₀.₃ on monolayer WSe₂", "family": "amorphous insulators on monolayer channels", "design": {"channel": "WSe2", "host": "Al", "guest": "Si", "share": 0.3, "nitrogen": 0.2}, "what": "one periodic stack of amorphous Al₀.₇Si₀.₃O₁.₂N₀.₃ and monolayer WSe₂, with two interfaces", "formula": "Al42W12H8N18O76Se24Si18", "method": "A stack is periodic, with one perfect trigonal prismatic sheet of 12 formula units between the two faces of a film of the insulator. The film was melted and quenched alone by the learned potential PET-MAD, with every mass set to 25 u, and four hydrogens on each face, which extra anions balance (two H₂O in an oxide). Restraints kept it within 21 Å, the anions apart, and each hydrogen on an anion near its face. That potential, with D3's dispersion, laid the sheet on the film and set the stack's height. Then r²SCAN+rVV10 relaxed its atoms for up to about eight steps at Γ, and r²SCAN at one other k-point lined up the sheet and the film's middle by the potentials at their atoms. The insulator's edges are medians over 6 cells of the glass alone, which PET-MAD quenched and r²SCAN relaxed. They are from PBE0 with 1/ε∞ of exact exchange, in one snapshot of PET-MAD's zero-point and 300 K vibrations. The sheet is cut from the 2H crystal, as r²SCAN+rVV10 relaxes that. Its edges are the free sheet's in HSE06, each moved as spin–orbit coupling moves r²SCAN's. The code is our DFT code, but for the crystal, the spin–orbit shifts and the glass's ε∞, which are VASP's.", "check_against_measurements": {"summary": "This method failed its check, against 20 barriers for holes by photoemission on MoS₂ and WS₂ of one or more layers. A change of insulator was 1.31 eV off (root mean square), where 0.5 was allowed and predicting no change gives 1.28. The values were 1.0 eV off, and the worst, one each of TiO₂ and ZnO, 2.5 eV. Three changes of channel on silica were 0.95 eV off, against 0.57. Six conduction edges by internal photoemission were from 0.4 eV too low to 1.4 eV too high. These figures are from before hydrogen was tethered to the anions in the melt. The channel's gap, which the barrier for electrons subtracts, is unchecked, as are the density, the permittivity and the bonds.", "properties": {}}, "caveats": ["The barriers rest on the dipoles of the film's faces, which the potential and the assumed amount of hydrogen set, and the standard errors leave that out. The potential feels no long-range field, and nothing keeps a film unpolarised. So a stack's barriers are for the film's middle, between faces whose own can differ by 2 eV. An insulator that is grown on a sheet may meet it quite differently, and its screening of the sheet's gap isn't included.", "A stack has a gap if r²SCAN gives it over 0.3 eV at its one k-point. The others are averaged in, and the mean is unsound if they are the majority.", "By our own rule, a cell is partly crystallised if its cations' strongest Bragg peak is over half a perfect crystal's. Glassy ones have 0.15 to 0.4 of it, and some lie between.", "The hybrid's gaps of these glasses can miss those of real films by about 2 eV either way. Silica's is 9.9 eV against a measured 8.9 (Afanas'ev and Stesmans, 2000).", "The quick quench leaves defects in some films, such as molecules of water, or silicon with under four anions."], "this_stack": {"electron_barrier_ev": 1.123, "hole_barrier_ev": 3.582, "r2scan_gap_at_one_k_point_ev": 2.153}, "mean_of_all_stacks": {"electron_barrier_ev": 1.328, "hole_barrier_ev": 3.376, "percent_with_a_gap": 93.75}, "partly_crystallised": false, "strongest_bragg_peak_of_the_cations": 0.213, "closest_pair_across_without_hydrogen": {"atoms": "Se–O", "angstrom": 2.98}, "hydrogens_on_no_anion": 0, "oxygens_with_two_or_more_hydrogens": 0, "silicons_with_under_four_anions": 0, "quench_ps": 14.7, "structure_from_learned_potential": {"lattice_angstrom": [[11.424, 0.0, 0.0], [-5.712, 9.894, 0.0], [0.0, 0.0, 27.521]], "sites_fractional": [["W", 0.1466, 0.6614, 0.06], ["Se", 0.8137, 0.3294, 0.0002], ["Se", 0.8122, 0.3271, 0.1204], ["W", 0.3112, 0.9921, 0.0589], ["Se", 0.9797, 0.6616, 0.9999], ["Se", 0.9807, 0.6618, 0.121], ["W", 0.1466, 0.1613, 0.0602], ["Se", 0.8137, 0.8279, 0.0003], ["Se", 0.813, 0.8278, 0.1213], ["W", 0.3131, 0.4949, 0.0601], ["Se", 0.9798, 0.1614, 0.0], ["Se", 0.9803, 0.1613, 0.1209], ["W", 0.479, 0.8272, 0.0596], ["Se", 0.1464, 0.4943, 0.9997], ["Se", 0.147, 0.4953, 0.1207], ["W", 0.4787, 0.3267, 0.0602], ["Se", 0.145, 0.9943, 0.9991], ["Se", 0.1476, 0.9949, 0.1204], ["W", 0.6464, 0.6624, 0.0608], ["Se", 0.3133, 0.3279, 0.9997], ["Se", 0.3138, 0.3283, 0.1207], ["W", 0.8139, 0.9945, 0.0606], ["Se", 0.4804, 0.6606, 0.9997], ["Se", 0.4791, 0.6624, 0.1203], ["W", 0.6461, 0.1605, 0.0597], ["Se", 0.3123, 0.8261, 0.9986], ["Se", 0.3133, 0.828, 0.1202], ["W", 0.8141, 0.4956, 0.0607], ["Se", 0.4797, 0.1604, 0.9993], ["Se", 0.4771, 0.1578, 0.1188], ["W", 0.9803, 0.8283, 0.0605], ["Se", 0.6467, 0.4959, 0.0011], ["Se", 0.6454, 0.4938, 0.1207], ["W", 0.9805, 0.3283, 0.0604], ["Se", 0.6475, 0.9941, 0.9998], ["Se", 0.6454, 0.9939, 0.1204], ["Si", 0.6373, 0.4206, 0.6181], ["O", 0.4707, 0.9888, 0.6622], ["Si", 0.038, 0.0021, 0.4181], ["O", 0.5547, 0.4856, 0.4721], ["Si", 0.7498, 0.1047, 0.5697], ["O", 0.6781, 0.7433, 0.4925], ["Al", 0.2793, 0.4851, 0.742], ["N", 0.3276, 0.6424, 0.3535], ["N", 0.5321, 0.3372, 0.8921], ["O", 0.4717, 0.1071, 0.8244], ["N", 0.0833, 0.3877, 0.3794], ["Al", 0.3572, 0.8146, 0.4904], ["O", 0.9617, 0.1882, 0.8237], ["N", 0.5106, 0.7831, 0.2665], ["Si", 0.0387, 0.521, 0.6973], ["O", 0.4464, 0.2374, 0.3048], ["Al", 0.3971, 0.2024, 0.8502], ["O", 0.7453, 0.98, 0.5317], ["O", 0.1126, 0.8887, 0.2885], ["Al", 0.0113, 0.2851, 0.5648], ["N", 0.846, 0.2365, 0.5302], ["Si", 0.7469, 0.2212, 0.3333], ["Si", 0.1417, 0.92, 0.3457], ["Al", 0.3165, 0.9483, 0.8182], ["O", 0.1405, 0.447, 0.571], ["N", 0.6519, 0.1398, 0.2867], ["Si", 0.6102, 0.713, 0.2639], ["O", 0.6919, 0.3493, 0.8129], ["O", 0.0389, 0.1734, 0.5273], ["O", 0.1945, 0.6861, 0.5128], ["O", 0.5619, 0.6048, 0.2172], ["N", 0.6308, 0.2777, 0.6423], ["N", 0.0176, 0.8593, 0.3904], ["Al", 0.2403, 0.8455, 0.2802], ["N", 0.5896, 0.049, 0.5846], ["N", 0.6559, 0.4443, 0.7274], ["O", 0.9401, 0.8773, 0.857], ["O", 0.0168, 0.7664, 0.4796], ["Al", 0.6241, 0.5391, 0.8771], ["Al", 0.7086, 0.3252, 0.7021], ["O", 0.0387, 0.6344, 0.3999], ["Si", 0.5518, 0.4948, 0.7025], ["O", 0.6203, 0.9077, 0.7208], ["Al", 0.3141, 0.714, 0.8017], ["Si", 0.6546, 0.6318, 0.4508], ["Si", 0.5246, 0.117, 0.626], ["Al", 0.7031, 0.3499, 0.8793], ["O", 0.0258, 0.1014, 0.3824], ["O", 0.9068, 0.0964, 0.733], ["Al", 0.9306, 0.0573, 0.6629], ["Si", 0.1615, 0.7574, 0.6297], ["O", 0.7793, 0.5257, 0.8934], ["O", 0.5953, 0.6163, 0.3095], ["O", 0.8216, 0.1334, 0.3476], ["O", 0.3885, 0.2069, 0.51], ["O", 0.0596, 0.744, 0.5822], ["O", 0.1635, 0.497, 0.7028], ["N", 0.176, 0.8709, 0.6729], ["Si", 0.8241, 0.3619, 0.4996], ["O", 0.9027, 0.4056, 0.4498], ["O", 0.2378, 0.8478, 0.3515], ["Al", 0.8164, 0.141, 0.8577], ["Al", 0.4815, 0.7574, 0.3915], ["O", 0.7642, 0.2413, 0.8852], ["Si", 0.9621, 0.718, 0.4257], ["O", 0.8406, 0.3802, 0.3456], ["O", 0.4393, 0.1968, 0.414], ["O", 0.7979, 0.6473, 0.4314], ["O", 0.6648, 0.3146, 0.4783], ["N", 0.3523, 0.8725, 0.7569], ["O", 0.7078, 0.8386, 0.8014], ["Al", 0.3711, 0.2325, 0.3578], ["Al", 0.5695, 0.6674, 0.7846], ["O", 0.3662, 0.2859, 0.8069], ["Al", 0.3252, 0.0674, 0.5494], ["O", 0.6601, 0.6976, 0.8965], ["O", 0.6193, 0.1596, 0.7338], ["O", 0.8776, 0.4799, 0.5399], ["O", 0.5397, 0.4674, 0.6452], ["O", 0.8827, 0.1454, 0.6105], ["O", 0.2475, 0.0349, 0.8569], ["N", 0.395, 0.6262, 0.7803], ["Si", 0.7106, 0.4939, 0.7852], ["O", 0.6079, 0.6661, 0.7135], ["Al", 0.247, 0.4541, 0.3512], ["Al", 0.3357, 0.0911, 0.4585], ["O", 0.2683, 0.4722, 0.2833], ["O", 0.845, 0.1376, 0.4346], ["Al", 0.5514, 0.9502, 0.2921], ["Al", 0.6197, 0.2993, 0.4111], ["O", 0.0954, 0.0779, 0.7826], ["Al", 0.6272, 0.1778, 0.7969], ["O", 0.8698, 0.5877, 0.7957], ["Al", 0.5421, 0.5158, 0.3594], ["Al", 0.6909, 0.0386, 0.3992], ["O", 0.1449, 0.6132, 0.818], ["Si", 0.0316, 0.1734, 0.7757], ["O", 0.1457, 0.9841, 0.5503], ["N", 0.4695, 0.7852, 0.5318], ["N", 0.6222, 0.5561, 0.8117], ["O", 0.3536, 0.7725, 0.4298], ["N", 0.3205, 0.9525, 0.4998], ["O", 0.3123, 0.1431, 0.7113], ["O", 0.5678, 0.6526, 0.4054], ["O", 0.3713, 0.0985, 0.6102], ["Si", 0.6422, 0.8061, 0.6801], ["Al", 0.0393, 0.6634, 0.7943], ["O", 0.7881, 0.546, 0.6261], ["Al", 0.221, 0.0526, 0.662], ["Al", 0.7483, 0.9847, 0.7663], ["O", 0.3946, 0.4251, 0.7217], ["Al", 0.0865, 0.9592, 0.8248], ["O", 0.6182, 0.4275, 0.3794], ["O", 0.7992, 0.8923, 0.6678], ["O", 0.5478, 0.7814, 0.6352], ["O", 0.8879, 0.4006, 0.7071], ["Al", 0.1385, 0.8119, 0.5227], ["O", 0.5501, 0.2497, 0.2129], ["Al", 0.2974, 0.251, 0.7509], ["O", 0.7782, 0.9887, 0.8898], ["Al", 0.5456, 0.3576, 0.5062], ["O", 0.1735, 0.0749, 0.455], ["O", 0.7672, 0.8351, 0.2573], ["Al", 0.0801, 0.0504, 0.5103], ["O", 0.3614, 0.3886, 0.3628], ["O", 0.0423, 0.5886, 0.6423], ["O", 0.2148, 0.6919, 0.2645], ["Si", 0.1953, 0.8346, 0.7319], ["Al", 0.8826, 0.1008, 0.4903], ["O", 0.6533, 0.1745, 0.3882], ["O", 0.4065, 0.9737, 0.271], ["Al", 0.7754, 0.8363, 0.8629], ["O", 0.3626, 0.8381, 0.8515], ["Al", 0.2269, 0.7094, 0.3835], ["Al", 0.9671, 0.2106, 0.3842], ["O", 0.5722, 0.9119, 0.3578], ["O", 0.0891, 0.0859, 0.6507], ["Al", 0.4765, 0.8533, 0.5973], ["O", 0.5922, 0.395, 0.5638], ["O", 0.6126, 0.903, 0.4473], ["O", 0.9389, 0.9792, 0.4683], ["Al", 0.2416, 0.6186, 0.5612], ["O", 0.7042, 0.0782, 0.806], ["Al", 0.3372, 0.6569, 0.284], ["O", 0.0816, 0.6604, 0.7299], ["O", 0.2243, 0.0748, 0.3613], ["N", 0.1335, 0.8532, 0.7875], ["N", 0.2934, 0.7527, 0.6071], ["Al", 0.5094, 0.1615, 0.2682], ["Si", 0.6173, 0.8425, 0.5013], ["Al", 0.9224, 0.5746, 0.5917], ["Al", 0.5052, 0.978, 0.7211], ["O", 0.1648, 0.3065, 0.755], ["Al", 0.9669, 0.4499, 0.3909], ["H", 0.8389, 0.8204, 0.2679], ["H", 0.5737, 0.5285, 0.2238], ["H", 0.3053, 0.427, 0.2647], ["H", 0.635, 0.2615, 0.2017], ["H", 0.3259, 0.8017, 0.8831], ["H", 0.8637, 0.5982, 0.8812], ["H", 0.7262, 0.9715, 0.9196], ["H", 0.5066, 0.3189, 0.928]]}, "structure_after_r2scan": {"lattice_angstrom": [[11.424, 0.0, 0.0], [-5.712, 9.894, 0.0], [0.0, 0.0, 27.521]], "sites_fractional": [["W", 0.0454, 0.688, 0.0584], ["Se", 0.7133, 0.3545, 0.9984], ["Se", 0.7136, 0.356, 0.1181], ["W", 0.2112, 0.0212, 0.0584], ["Se", 0.8801, 0.6906, 0.9979], ["Se", 0.879, 0.6886, 0.1193], ["W", 0.0459, 0.188, 0.0585], ["Se", 0.7124, 0.8559, 0.9985], ["Se", 0.7115, 0.8556, 0.1194], ["W", 0.2125, 0.5222, 0.0581], ["Se", 0.8803, 0.1883, 0.9978], ["Se", 0.8793, 0.1888, 0.1192], ["W", 0.3791, 0.8549, 0.0583], ["Se", 0.0462, 0.5225, 0.9972], ["Se", 0.0463, 0.5219, 0.1192], ["W", 0.3785, 0.3542, 0.0579], ["Se", 0.0449, 0.0214, 0.9975], ["Se", 0.0458, 0.0219, 0.1196], ["W", 0.5454, 0.6887, 0.0583], ["Se", 0.2118, 0.3547, 0.9975], ["Se", 0.213, 0.3556, 0.1189], ["W", 0.7122, 0.0225, 0.0585], ["Se", 0.3791, 0.6888, 0.9973], ["Se", 0.379, 0.6882, 0.1192], ["W", 0.5442, 0.1874, 0.0584], ["Se", 0.212, 0.8545, 0.9977], ["Se", 0.2123, 0.8549, 0.1192], ["W", 0.7132, 0.5232, 0.058], ["Se", 0.3767, 0.1863, 0.9978], ["Se", 0.3781, 0.1881, 0.1191], ["W", 0.8792, 0.8559, 0.0588], ["Se", 0.5456, 0.5219, 0.9975], ["Se", 0.5451, 0.5211, 0.1185], ["W", 0.8812, 0.3557, 0.0581], ["Se", 0.5452, 0.0217, 0.9974], ["Se", 0.5451, 0.0214, 0.1191], ["Si", 0.6597, 0.4149, 0.6181], ["O", 0.4962, 0.9859, 0.6633], ["Si", 0.0591, 0.993, 0.4175], ["O", 0.5749, 0.4793, 0.4725], ["Si", 0.7711, 0.0973, 0.5695], ["O", 0.6995, 0.736, 0.4913], ["Al", 0.3024, 0.4801, 0.7422], ["N", 0.3502, 0.6322, 0.3536], ["N", 0.5505, 0.3325, 0.8919], ["O", 0.4937, 0.1019, 0.8246], ["N", 0.104, 0.3794, 0.3799], ["Al", 0.3809, 0.8086, 0.4902], ["O", 0.985, 0.1877, 0.8235], ["N", 0.5357, 0.7775, 0.2674], ["Si", 0.061, 0.516, 0.6976], ["O", 0.4717, 0.2298, 0.3054], ["Al", 0.4176, 0.1962, 0.8504], ["O", 0.7666, 0.9715, 0.5319], ["O", 0.1329, 0.8764, 0.2883], ["Al", 0.0337, 0.2779, 0.5638], ["N", 0.8668, 0.2286, 0.5297], ["Si", 0.7668, 0.2139, 0.3326], ["Si", 0.1615, 0.9077, 0.3455], ["Al", 0.3385, 0.9436, 0.8184], ["O", 0.1629, 0.44, 0.5704], ["N", 0.6711, 0.1322, 0.2861], ["Si", 0.6508, 0.7261, 0.2714], ["O", 0.7126, 0.3461, 0.8144], ["O", 0.0595, 0.1645, 0.5268], ["O", 0.2188, 0.6812, 0.5134], ["O", 0.6914, 0.6837, 0.219], ["N", 0.6532, 0.2725, 0.6428], ["N", 0.0373, 0.8492, 0.39], ["Al", 0.2583, 0.8299, 0.2805], ["N", 0.611, 0.0431, 0.5844], ["N", 0.6784, 0.4398, 0.7277], ["O", 0.9615, 0.8652, 0.8576], ["O", 0.0405, 0.7599, 0.4793], ["Al", 0.6412, 0.5339, 0.8776], ["Al", 0.7306, 0.3198, 0.7028], ["O", 0.0598, 0.625, 0.4003], ["Si", 0.5755, 0.491, 0.7026], ["O", 0.6434, 0.9034, 0.7213], ["Al", 0.335, 0.7078, 0.8027], ["Si", 0.6759, 0.6235, 0.4498], ["Si", 0.5476, 0.1116, 0.6263], ["Al", 0.7226, 0.3462, 0.8818], ["O", 0.0483, 0.0938, 0.3821], ["O", 0.9292, 0.0924, 0.7329], ["Al", 0.9532, 0.0512, 0.6628], ["Si", 0.1845, 0.7511, 0.6298], ["O", 0.7953, 0.5216, 0.8952], ["O", 0.5928, 0.5901, 0.3046], ["O", 0.8422, 0.1269, 0.3472], ["O", 0.4092, 0.2007, 0.5096], ["O", 0.0831, 0.7374, 0.5821], ["O", 0.1865, 0.4926, 0.7033], ["N", 0.1988, 0.8649, 0.6731], ["Si", 0.8447, 0.3544, 0.4995], ["O", 0.9228, 0.3983, 0.4496], ["O", 0.2552, 0.8337, 0.352], ["Al", 0.8395, 0.1374, 0.8583], ["Al", 0.5035, 0.7491, 0.3909], ["O", 0.7836, 0.2367, 0.8843], ["Si", 0.984, 0.7091, 0.4258], ["O", 0.8615, 0.373, 0.3452], ["O", 0.461, 0.1903, 0.4136], ["O", 0.8201, 0.6383, 0.4324], ["O", 0.6854, 0.3076, 0.4784], ["N", 0.3748, 0.8669, 0.7573], ["O", 0.7321, 0.8342, 0.8012], ["Al", 0.39, 0.221, 0.3572], ["Al", 0.5914, 0.6631, 0.7856], ["O", 0.3856, 0.2773, 0.8064], ["Al", 0.3481, 0.0615, 0.549], ["O", 0.6784, 0.6937, 0.8958], ["O", 0.6431, 0.1564, 0.7354], ["O", 0.8984, 0.4723, 0.5399], ["O", 0.5632, 0.4632, 0.6453], ["O", 0.9037, 0.1371, 0.6101], ["O", 0.2685, 0.0288, 0.857], ["N", 0.4168, 0.6212, 0.7806], ["Si", 0.7315, 0.489, 0.7859], ["O", 0.6301, 0.6613, 0.7137], ["Al", 0.2673, 0.4439, 0.3512], ["Al", 0.358, 0.0846, 0.4582], ["O", 0.2879, 0.4605, 0.2836], ["O", 0.8664, 0.1289, 0.4344], ["Al", 0.5716, 0.9423, 0.2929], ["Al", 0.6412, 0.2932, 0.4104], ["O", 0.1118, 0.0686, 0.7833], ["Al", 0.652, 0.1749, 0.7989], ["O", 0.8911, 0.5831, 0.7946], ["Al", 0.5599, 0.5041, 0.3577], ["Al", 0.7123, 0.0315, 0.3988], ["O", 0.1656, 0.608, 0.8186], ["Si", 0.0537, 0.1684, 0.7759], ["O", 0.1683, 0.9767, 0.55], ["N", 0.4909, 0.7768, 0.5324], ["N", 0.6419, 0.5503, 0.8118], ["O", 0.3745, 0.7605, 0.4301], ["N", 0.3442, 0.9465, 0.4996], ["O", 0.3337, 0.1375, 0.7106], ["O", 0.5916, 0.6448, 0.4036], ["O", 0.3937, 0.0916, 0.6101], ["Si", 0.6654, 0.8019, 0.6807], ["Al", 0.0599, 0.6581, 0.795], ["O", 0.8106, 0.5407, 0.6252], ["Al", 0.243, 0.0458, 0.6614], ["Al", 0.7716, 0.9802, 0.7666], ["O", 0.418, 0.4209, 0.7216], ["Al", 0.1075, 0.9519, 0.8254], ["O", 0.6425, 0.4245, 0.38], ["O", 0.8228, 0.8865, 0.6687], ["O", 0.5722, 0.7775, 0.6355], ["O", 0.9104, 0.3946, 0.7073], ["Al", 0.1622, 0.8057, 0.5225], ["O", 0.533, 0.1968, 0.2077], ["Al", 0.3217, 0.2472, 0.75], ["O", 0.8051, 0.9846, 0.8887], ["Al", 0.5665, 0.351, 0.5062], ["O", 0.1947, 0.0658, 0.4545], ["O", 0.7915, 0.8519, 0.294], ["Al", 0.1016, 0.042, 0.5099], ["O", 0.3801, 0.3759, 0.3633], ["O", 0.0646, 0.5824, 0.6427], ["O", 0.2372, 0.6781, 0.2649], ["Si", 0.218, 0.8287, 0.7322], ["Al", 0.9033, 0.0906, 0.4899], ["O", 0.6748, 0.168, 0.3881], ["O", 0.4243, 0.9594, 0.2742], ["Al", 0.7983, 0.8299, 0.8626], ["O", 0.3843, 0.8334, 0.8519], ["Al", 0.2485, 0.6975, 0.3837], ["Al", 0.9876, 0.2015, 0.3837], ["O", 0.5917, 0.9052, 0.3585], ["O", 0.1109, 0.0787, 0.6501], ["Al", 0.499, 0.8472, 0.5976], ["O", 0.6111, 0.3855, 0.5641], ["O", 0.6338, 0.8967, 0.4478], ["O", 0.9601, 0.9702, 0.468], ["Al", 0.2665, 0.6123, 0.5611], ["O", 0.7273, 0.0728, 0.8066], ["Al", 0.3629, 0.6469, 0.284], ["O", 0.1038, 0.6546, 0.7304], ["O", 0.2453, 0.0626, 0.3609], ["N", 0.1559, 0.8479, 0.7874], ["N", 0.3163, 0.7459, 0.6076], ["Al", 0.5222, 0.1444, 0.2678], ["Si", 0.638, 0.834, 0.5014], ["Al", 0.9456, 0.5688, 0.5915], ["Al", 0.529, 0.9747, 0.7223], ["O", 0.1879, 0.2999, 0.7545], ["Al", 0.987, 0.4411, 0.3907], ["H", 0.8742, 0.8575, 0.2831], ["H", 0.6685, 0.5905, 0.2181], ["H", 0.3198, 0.4099, 0.2656], ["H", 0.6159, 0.2081, 0.1945], ["H", 0.3527, 0.8016, 0.8843], ["H", 0.8839, 0.5994, 0.8912], ["H", 0.767, 0.966, 0.9212], ["H", 0.5228, 0.3145, 0.9275]]}, "definitions": "The barrier for holes is the channel's valence edge less the insulator's, and that for electrons is the insulator's conduction edge less the channel's. By our own rule, the glass's valence edge passes over one filled level for every 20 anions, which in oxides usually puts it 0.2 to 0.7 eV under the highest, and with nitrogen can put it further. Its conduction edge passes over up to as many empty levels that are spread over fewer than ten atoms.", "run_times": ["r²SCAN and HSE06 on the channel in our DFT code, 2 runs (3 to 12 atoms): 24 to 45 s each on 16 vCPUs (AMD EPYC, Intel Xeon).", "melt, quench and vibrations of the glass with PET-MAD, 6 runs (125 atoms): 2,406 to 3,298 s each on 4 vCPUs (AMD EPYC).", "r²SCAN relaxation of the glass in our DFT code, 6 runs (125 atoms): 117 to 375 s each on 16 vCPUs (AMD EPYC, Intel Xeon).", "levels of the glass in our DFT code, once with HSE06 and twice with dielectric-dependent PBE0, 6 runs (125 atoms): 243 to 320 s each on 16 vCPUs (AMD EPYC, Intel Xeon).", "melt and quench of the film with PET-MAD, 16 runs (162 atoms): 1,344 to 4,142 s each on 4 vCPUs (AMD EPYC, Intel Xeon).", "relaxation of the sheet on the film with PET-MAD and D3, 16 runs (198 atoms): 381 to 976 s each on 4 vCPUs (AMD EPYC).", "r²SCAN+rVV10 relaxation of the stack in our DFT code, 16 runs (198 atoms): 73 to 324 s each on 16 vCPUs (AMD EPYC, Intel Xeon)."]}